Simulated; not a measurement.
{"formula": "CoSe2", "space_group": "Pnnm", "property": "phonon-limited electrical resistivity", "method": {"name": "An attempt at harmonic phonons and their coupling to the electrons by linear response in r²SCAN, without spin–orbit coupling, and then at the Boltzmann equation, whose result our own script scales to the converged plasma energy", "program": "dft", "known_error": "In our tests it gave 0.35 to 1.6 times the measured resistivities of 37 compounds, and typically 0.85 times."}, "notes": ["Spin fluctuations are left out, and if they are strong here they would add to the resistivity.", "The remaining notes are on the crystal's structure and ground state.", "Without a U, r²SCAN can turn an insulating sulfide or selenide with moments into a metal, as r²SCAN did GaV₄S₈ in our tests, though most such metals had no gap in HSE06 either.", "r²SCAN can give a metal moments that are too large, or that the real one lacks, and can choose the wrong order."], "caution": "Some of these results are doubtful; see the notes after them.", "structure": {"cell": {"a": 4.859, "b": 5.875, "c": 3.659}, "sites": [["Co", "2a", 0, 0, 0], ["Se", "4g", 0.2055, 0.3749, 0]], "relaxed_in": "r²SCAN", "starting_structure": "a calculated one from the Materials Project"}, "values": {"resistivity_300K_microohm_cm": null}, "ground_state": {"method": "r²SCAN", "program": "dft", "energy_above_hull_meV_per_atom": 0, "magnetic_order": "ferromagnetic"}, "notes_on_the_results": {"notes": ["No value is given. The ground state has moments, which a run in PBEsol didn't keep, and this calculation is of the crystal without them.", "The run for the linear response has 3.2 times as many states at the Fermi level as the ground state's, so its coupling could be that of another state. Relaxed again, its volume is 2.4% smaller. The run's numbers follow all the same. They may be far off.", "The DFT code relaxed the crystal again in r²SCAN, where its volume is 2.4% smaller. Linear response gave its harmonic phonons and their coupling to the electrons, on a mesh that stands for a supercell 12 Å wide. The electrons' smearing of 0.4 eV, with which the phonons were calculated, can hide a weak charge-density wave. For the sums over the Fermi surface, the phonons and their coupling were interpolated onto a much denser mesh.", "By the Boltzmann equation, phonons give a perfect crystal 40.3 μΩ cm at 300 K, as the inverse of its mean conductivity. It is 34.9 along a, 35.8 along b and 55.8 along c.", "Carriers, in r²SCAN: a plasma energy of 3.93 eV, 0.92 states per eV per atom at the Fermi level, and a root mean square speed of 0.33 × 10⁶ m/s. The plasma energy is a root mean square over directions. It is 4.21 along a, 4.13 along b and 3.39 along c. The density of states is averaged over much less than 0.1 eV, and a mean over that range differs from it.", "Scattering: λ = 0.53, and λ_tr = 0.55 with each collision counted by how much it turns the current. Half of λ_tr comes from phonons under 18.7 meV. The lifetime, by Drude's formula, is 7.89 fs.", "In μΩ cm, the resistivity is 1207 λ_tr over the square of the plasma energy in eV, times 0.95 for how fully 300 K excites the phonons, and times 0.98 for the rest: the current favours the states that scatter least, and the bands change within kT of the Fermi level. With only the temperature and the phonons' excitation changed, as in Ziman's formula, it rises by 0.366% per K at 300 K, and falls to 5.84 μΩ cm at 77 K, where that formula errs high. Half of the resistivity at 77 K comes from phonons under 15.0 meV.", "The mean free path, weighted by the current, is 3.16 nm. A square wire 8 nm wide along a, the best of three directions at right angles, would have 46.8 μΩ cm, if its walls scatter every electron diffusely. Wires in other directions may differ: in our two tests on cubic metals, they gave up to 7% more in NiAl, and about twice as much in ReO₃.", "By Drude's formula, the resistivity is scaled from the plasma energy on the Fermi surface's mesh to the converged one. The mean free path isn't scaled, and its change with the mesh isn't given. With an eighth of the points on the mesh for the Fermi surface, the resistivity comes out 2% lower, and changes by up to 2% along single directions, and the wire's differs by 1%. The full mesh's density of states is within 3% of the converged one. The phonons' own mesh wasn't refined. At q = (0, 0, 0.5), q = (0, 0.5, 0), q = (0.5, 0, 0), q = (0.5, 0, 0.5), q = (0.5, 0.5, 0) and q = (0.5, 0.5, 0.5) in the reciprocal axes of the cell that is given, where a distortion would double the primitive cell, the phonons are merely interpolated, so an instability there could be missed."]}, "run_times": {"this_property": ["r²SCAN single point, 2 runs (6 atoms): 4 s (90 k-points) and 15 s (840 k-points) on 4 vCPUs (Intel Xeon).", "r²SCAN relaxation (6 atoms, 360 k-points, 6 steps): 16 s on 4 vCPUs (Intel Xeon).", "r²SCAN DFPT electron–phonon coupling with its ground state, Boltzmann resistivity and Eliashberg equations (6 atoms, 486 k-points, 18-point q-mesh, 9,216-point fine k- and q-mesh): 16 min on 60 vCPUs (Intel Xeon).", "Together these used 16 vCPU-hours."]}}